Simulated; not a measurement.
{"formula": "InSe", "space_group": "R3m", "property": "Raman spectrum", "method": {"name": "harmonic modes at Γ, from force constants by displacements in r²SCAN+rVV10, and Born charges and Raman tensors by perturbation theory in r²SCAN, with Placzek's formula for a powder's areas at 532 nm and 300 K, off resonance", "program": "The DFT code, with our own scripts for the modes, their symmetries and their areas", "known_error": "In our tests on 40 insulators, half of 110 measured Raman lines were met within 1.4%, and nine in ten within 7%; the line of largest area was the one that is measured strongest in 8 of 10 crystals (whose spectra we took from memory), and no efficiency was set against a measured one."}, "notes": ["Strongest means of largest area. Widths aren't calculated, and a narrow line may stand taller.", "Polar modes are given at their transverse frequencies, with only the Raman area that is scattered near those. Their longitudinal and oblique waves scatter at other frequencies, and are left out of the lines, the total and the shares."], "caution": "Some of these results are doubtful; see the notes after them.", "structure": {"cell": {"a": 4.019, "c": 25.252}, "sites": [["In", "3a", 0, 0, 0], ["In", "3a", 0, 0, 0.1103], ["Se", "3a", 0, 0, 0.2832], ["Se", "3a", 0, 0, 0.4938]], "relaxed_in": "r²SCAN+rVV10", "starting_structure": "a calculated one from the Materials Project"}, "values": {"lines_allowed_by_symmetry": 6, "strongest_line_cm-1": 114, "strongest_line_percent_of_area": 90, "strongest_line_efficiency_1e-9_per_cm_per_sr": 11000, "total_efficiency_1e-9_per_cm_per_sr": 12000, "lines": [{"frequency_cm-1": 40, "symmetry": "E", "area_percent_of_strongest": null, "kinetic_energy_and_motion": "In 63%, Se 37%"}, {"frequency_cm-1": 114, "symmetry": "A1", "area_percent_of_strongest": 100, "kinetic_energy_and_motion": "Se 69%, In 31%"}, {"frequency_cm-1": 174, "symmetry": "E", "area_percent_of_strongest": 4, "kinetic_energy_and_motion": "Se 63%, In 37%; stretches In–Se"}, {"frequency_cm-1": 176, "symmetry": "E", "area_percent_of_strongest": "<1", "kinetic_energy_and_motion": "Se 60%, In 40%; stretches In–Se"}, {"frequency_cm-1": 191, "symmetry": "A1", "area_percent_of_strongest": "<1", "kinetic_energy_and_motion": "Se 59%, In 41%"}, {"frequency_cm-1": 228, "symmetry": "A1", "area_percent_of_strongest": 6, "kinetic_energy_and_motion": "In 68%, Se 32%"}], "optical_modes_by_where_symmetry_allows_them": {"Raman and infrared": "3A1 + 3E"}, "mean_electronic_permittivity": 7.23}, "measured": ["Measured: electronic permittivity 7.4 (in the basal plane).", "Measured: electronic permittivity 7 (layered, along c, reflectivity)."], "ground_state": {"method": "r²SCAN+rVV10", "program": "dft", "energy_above_hull_meV_per_atom": 0, "magnetic_order": "none"}, "notes_on_the_results": {"notes": ["Its lines under 50 cm⁻¹ aren't counted among the strongest, in the shares or in the efficiencies. They lie close to the laser's own line, and their areas go nearly as the inverse square of an unsure frequency. As calculated, and in percent of the strongest line above 50 cm⁻¹, the area is 38 at 40 cm⁻¹.", "This crystal's measured lines, matched by symmetry and order, are from Song et al. (arXiv:1904.11349; at 300 K).", "With a least direct gap of only 0.80 eV in r²SCAN+rVV10, the Raman strengths are rough, and in our test a gap of 1.2 eV gave ZnO the wrong strongest line. They grow fast as a gap narrows, so any error in the gap shows in them, and a laser of 2.33 eV that is near the real gap, or above it, gives other strengths, by resonance.", "A separate calculation of its harmonic spectrum, by frozen waves, found no imaginary mode at its own wavevectors.", "The remaining notes are on the crystal's structure and ground state.", "At its size, the gap in r²SCAN+rVV10 is typically 20 to 40% too narrow, by our tests, and can be under half the real one."]}, "run_times": {"this_property": ["r²SCAN+rVV10 finite-difference Γ-point phonons with their ground state (4 atoms, 242 k-points): 2.0 min on 16 vCPUs (AMD EPYC).", "r²SCAN DFPT permittivity and Born charges with their ground state (4 atoms, 242 k-points, 2,304-point k-mesh for the field's response in a reduced basis): 5.3 min on 16 vCPUs (AMD EPYC).", "r²SCAN DFPT Raman tensors and χ⁽²⁾ with their ground state (4 atoms, 6×6×6 k-mesh, 10×10×10 k-mesh for the field's response in a reduced basis): 16 min on 16 vCPUs (Intel Xeon).", "Together these used 6.3 vCPU-hours."]}}